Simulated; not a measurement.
{"formula": "ThCdAsN", "space_group": "R-3m", "property": "Bader charges", "method": {"name": "r²SCAN, with Bader's analysis of the density", "program": "our DFT code", "known_error": "In our tests on over 100 crystals, our DFT code's and VASP's mean charges of an element differed by 0.01 e in the median, and by about 0.3 e at most, in perchlorates, where our DFT code's match a calculation with all the electrons."}, "notes": ["A Bader charge is not an oxidation state: in a salt it's usually smaller, and in an alloy it also counts how the atoms share the space.", "Our own script averages the atoms' charges, and gives any maximum of the density on a bond between two like atoms of a non-metal or metalloid to those atoms.", "The values leave out spin–orbit coupling.", "The remaining notes are on the crystal's structure and ground state.", "With spin–orbit coupling a gap in r²SCAN is usually too narrow, so it needn't be nearer the real one than the gap without."], "values": {"mean_charges_e": {"Th": 2.35, "Cd": 0.51, "As": -1.1, "N": -1.75}, "mean_basin_volumes_Å3": {"Th": 20.8, "Cd": 19.8, "As": 26.9, "N": 16.3}}, "structure": {"cell": {"a": 4.192, "c": 33.016}, "sites": [["Th", "6c", 0, 0, 0.1238], ["Cd", "6c", 0, 0, 0.3041], ["As", "6c", 0, 0, 0.3927], ["N", "6c", 0, 0, 0.1933]], "relaxed_in": "r²SCAN", "starting_structure": "a calculated one from the Alexandria database"}, "ground_state": {"method": "r²SCAN", "program": "our DFT code", "energy_above_hull_meV_per_atom": 22, "magnetic_order": "none"}, "notes_on_the_results": {"notes": ["The remaining notes are on the crystal's structure and ground state.", "The crystal lies 22 meV per atom above another structure of this formula, one from our own calculations in space group P4/nmm.", "At its size, the gap in r²SCAN is typically 20 to 40% too narrow, by our tests, and can be under half the real one."]}, "run_times": {"this_property": ["Our DFT code, r²SCAN single point with Bader charges (8 atoms, 338 k-points): 21 s on 4 vCPUs (Intel Xeon)."]}}